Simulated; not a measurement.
{"formula": "YAlC", "space_group": "Cmcm", "property": "electron–phonon coupling and superconductivity", "method": {"name": "Harmonic phonons and their coupling to the electrons by linear response in r²SCAN, without spin–orbit coupling, and then the isotropic Eliashberg equations, with an assumed μ* of 0.13, the conventional value (arXiv:cond-mat/9604124), which we take at the phonons' root mean square energy", "program": "dft", "known_error": "In our tests on 39 superconductors it gave 0.3 to 5.5 times the measured transition temperature, and typically 1.3 times, on 20 its λ was typically 1.5 times the value inferred from experiment, and a few metals that hardly superconduct, or don't, got transitions of up to 12 K."}, "notes": ["The mesh of phonons stands for a supercell 15 Å wide. The electrons' smearing of 0.4 eV, with which the phonons were calculated, can hide a weak charge-density wave. For the sums over the Fermi surface, the phonons and their coupling were interpolated onto a much denser mesh.", "With an eighth of the points on the mesh for the Fermi surface, λ comes out within 1%. The full mesh's density of states is within 3% of the converged one. The phonons' own mesh wasn't refined. At q = (0, 0, 0.5), q = (0, 1, 0.5) and q = (0.5, 0.5, 0.5) in the reciprocal axes of the cell that is given, where a distortion would double the primitive cell, the phonons are merely interpolated, so an instability there could be missed.", "A transition temperature of zero means that none was found down to 0.1 K."], "structure": {"cell": {"a": 3.401, "b": 11.404, "c": 5.036}, "sites": [["Y", "4c", 0, 0.1723, 0.25], ["Al", "4c", 0, 0.4293, 0.25], ["C", "4c", 0, 0.8277, 0.25]], "relaxed_in": "r²SCAN+rVV10", "starting_structure": "a calculated one from the Materials Cloud three-dimensional crystals database, as copied in the data set Massive Atomic Diversity"}, "values": {"electron_phonon_coupling_lambda": 0.18, "lambda_by_the_element_that_moves": {"Y": 0.06, "Al": 0.05, "C": 0.06}, "three_lowest_branches_share_of_lambda_percent": 24, "most_strongly_coupled_share_of_the_zone_that_gives_half_of_lambda_percent": 17, "superconducting_temperature_K": 0.0, "superconducting_temperature_at_other_mu_star_K": {"0.10": 0, "0.16": 0}, "superconducting_temperature_anisotropic_K": 0.0, "sommerfeld_coefficient_with_phonon_enhancement_mJ_per_K2_per_mol_of_formula_units": 1.0, "states_of_both_spins_at_fermi_level_per_eV_per_atom": 0.12, "plasma_energy_eV": 2.8, "root_mean_square_fermi_speed_1e6_m_per_s": 0.63, "coupling_weighted_logarithmic_mean_phonon_energy_meV": 32, "coupling_weighted_root_mean_square_phonon_energy_meV": 44, "lambda_times_mean_square_phonon_energy_meV2": 350, "phonon_energy_below_which_half_of_lambda_lies_meV": 33, "highest_phonon_energy_meV": 80}, "ground_state": {"method": "r²SCAN+rVV10", "program": "dft", "energy_above_hull_meV_per_atom": 4, "magnetic_order": "none"}, "notes_on_the_results": {"notes": ["The values aren't for the structure given, but for the one to which it relaxes again in r²SCAN without dispersion forces, where its volume is 0.7% larger."]}, "run_times": {"this_property": ["r²SCAN single point, 2 runs (6 atoms): 6 s (120 k-points) and 34 s (900 k-points) on 4 vCPUs.", "r²SCAN relaxation (6 atoms, 384 k-points, 6 steps): 40 s on 4 vCPUs (Intel Xeon).", "r²SCAN DFPT electron–phonon coupling with its ground state, Boltzmann resistivity and Eliashberg equations (6 atoms, 288 k-points, 36-point q-mesh, 7,776-point fine k- and q-mesh): 6.3 min on 60 vCPUs (Intel Xeon).", "Together these used 6.4 vCPU-hours."]}}